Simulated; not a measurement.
{"formula": "Ba2Mn2OSe2F2", "space_group": "I4/mmm", "property": "electronic permittivity and Born charges", "method": {"name": "HSE06 perturbation theory, with the ions held, on the structure from r²SCAN, in its magnetic order", "program": "dft", "known_error": "In our tests of HSE06 on 15 magnetic insulators, beside four in which it gave no value or didn't finish, the electronic permittivity was typically 6% from the measured one, and no crystal's mean error was much over 10%, except in two compounds of Eu, whose values were 20 and 51% too high."}, "notes": ["The indices and the reflectance, at normal incidence, hold well below the gap and above the vibrations, and the polarisability is by Clausius and Mossotti's relation. A single permittivity is a mean over directions, and the single index and the reflectance follow from the mean electronic permittivity. The principal indices are listed lowest first, and the birefringence is their spread.", "Tensors have x along a and y in the plane of a and b, and a Born tensor is that of the atom at its site's listed position, with a row for each direction of the field.", "The structure's stability wasn't tested in HSE06.", "The remaining notes are on the crystal's structure and ground state.", "r²SCAN can choose the wrong magnetic order, or give one to a crystal that really has none."], "caution": "Some of these results are doubtful; see the notes after them.", "structure": {"cell": {"a": 4.239, "c": 19.89}, "sites": [["Ba", "4e", 0, 0, 0.1715], ["Mn", "4c", 0, 0.5, 0], ["O", "2a", 0, 0, 0], ["Se", "4e", 0, 0, 0.4073], ["F", "4d", 0, 0.5, 0.25]], "relaxed_in": "r²SCAN", "starting_structure": "a calculated one from the Materials Project"}, "values": {"electronic_permittivity": 4.59, "refractive_index": 2.14, "principal_refractive_indices": [2.005, 2.209, 2.209], "birefringence": 0.204, "reflectance_below_the_gap": 0.132, "electronic_polarisability_Å3_per_formula_unit": 23.3, "electronic_permittivity_tensor": [[4.88, 0, 0], [0, 4.88, 0], [0, 0, 4.02]], "born_charges_e": [{"site": "Ba", "mean": 2.88, "tensor": [[2.65, 0, 0], [0, 2.65, 0], [0, 0, 3.34]]}, {"site": "Mn", "mean": 2.34, "tensor": [[2.96, 0, 0], [0, 2.67, 0], [0, 0, 1.38]]}, {"site": "O", "mean": -2.6, "tensor": [[-3.31, 0, 0], [0, -3.31, 0], [0, 0, -1.2]]}, {"site": "Se", "mean": -2.23, "tensor": [[-2.43, 0, 0], [0, -2.43, 0], [0, 0, -1.81]]}, {"site": "F", "mean": -1.69, "tensor": [[-1.38, 0, 0], [0, -1.38, 0], [0, 0, -2.31]]}]}, "ground_state": {"method": "r²SCAN", "program": "dft", "energy_above_hull_meV_per_atom": 0, "magnetic_order": "antiferromagnetic"}, "notes_on_the_results": {"notes": ["The field's k-mesh was a little too coarse. So HSE06's response is corrected by half of the change that PBEsol+U shows from that mesh to a converged one, since HSE06's electronic permittivity changed by about that share in our tests. Uncorrected, the mean electronic permittivity is 4.58.", "Where the gap without exact exchange is narrow or closed, as it is here, HSE06's electronic permittivity can be far off.", "The remaining notes are on the crystal's structure and ground state.", "Without a U, the gap in r²SCAN of a compound with moments on an open d shell can be several times too narrow."]}, "run_times": {"this_property": ["HSE06 single point (18 atoms, 25 k-points, spin-polarised): 97 s on 16 vCPUs (AMD EPYC).", "HSE06 DFPT permittivity and Born charges with their ground state (18 atoms, 25 k-points, spin-polarised): 12 min on 32 vCPUs (AMD EPYC).", "PBEsol+U single point, 2 runs (18 atoms, spin-polarised): 28 s (32 k-points) and 71 s (128 k-points) on 4 vCPUs.", "PBEsol+U single point with band energies, 2 runs (18 atoms, 128 k-points, spin-polarised): 12 s (bands at 42 k-points) and 12 s (bands at 12 k-points) on 16 vCPUs (AMD EPYC).", "PBEsol+U DFPT permittivity and Born charges with their ground state, 2 runs (18 atoms, spin-polarised): 51 s (25 k-points) and 6.9 min (50 k-points, 144-point k-mesh for the field's response in a reduced basis) on 16 vCPUs (AMD EPYC).", "Together these used 9.1 vCPU-hours."]}}